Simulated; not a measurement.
{"formula": "NiV2O6", "space_group": "P-31m", "property": "effective masses", "method": {"name": "r²SCAN+U without spin–orbit coupling or phonons, as the bare bands' conductivity masses, averaged over each edge's carriers at 300 K", "program": "The DFT code and BoltzTraP2 26.3.1"}, "notes": ["A carrier's mass is the harmonic mean over directions.", "The distance to the next band is the least at one k-point, among the states within 0.1 eV of the edge.", "The moments are held in their order, which a real crystal may have lost at 300 K. Another order, even of nearly the same energy, can halve or double a heavy mass.", "These masses can depend strongly on the U, and with the same U two codes differed by a quarter in one of our tests. Real carriers in such a crystal may hop as small polarons, which are left out.", "The remaining notes are on the crystal's structure and ground state.", "In our tests on oxides of divalent Mn or Ni, the gap in r²SCAN with a U was mostly too narrow, by up to 1.8 eV.", "r²SCAN+U can choose the wrong magnetic order, or give one to a crystal that really has none."], "caution": "Some of these results are doubtful; see the notes after them.", "structure": {"cell": {"a": 4.826, "c": 4.372}, "sites": [["Ni", "1a", 0, 0, 0], ["V", "2d", "1/3", "2/3", 0.5], ["O", "6k", 0.3536, 0, 0.2678]], "relaxed_in": "r²SCAN+U (U = 2.4 eV on Ni and 1 eV on V)", "starting_structure": "a calculated one from the Open Quantum Materials Database"}, "values": {"electron_mass_mₑ": 4.5, "electron_masses_by_direction_mₑ": {"in the ab plane": 3.6, "along c": 8.6}, "electron_density_of_states_mass_mₑ": 14, "effective_density_of_conduction_states_at_300_K_per_cm3": 1.3e+21, "distance_to_the_next_conduction_band_of_its_spin_eV": 0.0, "hole_mass_mₑ": 3.3, "hole_masses_by_direction_mₑ": {"in the ab plane": 5.5, "along c": 1.8}, "hole_density_of_states_mass_mₑ": 9.5, "effective_density_of_valence_states_at_300_K_per_cm3": 7.4e+20, "distance_to_the_next_valence_band_of_its_spin_eV": 0.0}, "ground_state": {"method": "r²SCAN+U", "program": "dft", "energy_above_hull_meV_per_atom": 90, "magnetic_order": "antiferromagnetic"}, "notes_on_the_results": {"notes": ["The magnetic cell is twice as large as the crystal's primitive cell. That folds the bands, so the next band can be the same one, brought from another wavevector.", "The remaining notes are on the crystal's structure and ground state.", "Another structure of this formula, a measured one (COD 2002496) in space group P-1, lies 90 meV per atom below the crystal."], "on_the_method": {"known_error": "We have no test on magnets or on bands as narrow as its electrons' and holes', whose masses depend strongly on the functional and the U, and whose real carriers often hop as small polarons."}}, "run_times": {"this_property": ["r²SCAN+U single point with band energies, 6 runs (18 atoms, 320 k-points, spin-polarised): from 13 s (bands at 1 k-point) to 54 s (bands at 320 k-points) on 16 vCPUs (AMD EPYC), summing to 3.0 min.", "BoltzTraP2, band interpolation and Boltzmann transport (18 atoms, 24 bands, 545 irreducible k-points): 14 s on 4 vCPUs (Intel Xeon).", "Together these used 48 vCPU-minutes."]}}